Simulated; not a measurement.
{"formula": "Ba2LaFe2O7", "space_group": "I4/mmm", "property": "magnetocrystalline anisotropy and orbital moments", "method": {"name": "r²SCAN with spin–orbit coupling, by second variation with a local stand-in for r²SCAN's exchange–correlation kernel in the spins' response", "program": "dft", "known_error": "On 20 ferromagnetic metals in our tests, given their measured structures and orders, it had the measured easy direction for 15 and the anisotropy constant within a factor of two for 10, but another order can reverse its sign."}, "notes": ["These values belong to the calculated collinear order, which may well not be the real one, and another order would have others.", "The finest k-mesh has 2,304 points, with 98 empty bands and a smearing of 0.1 eV.", "An element's sites are numbered as they come in the structure.", "The remaining notes are on the crystal's structure and ground state.", "r²SCAN+U can choose the wrong magnetic order, or give one to a crystal that really has none."], "caution": "The crystal's structure or ground state is in some doubt; see the notes after the results.", "structure": {"cell": {"a": 3.963, "c": 20.947}, "sites": [["Ba", "4e", 0, 0, 0.1818], ["La", "2a", 0, 0, 0], ["Fe", "4e", 0, 0, 0.4062], ["O", "2b", 0, 0, 0.5], ["O", "4e", 0, 0, 0.3131], ["O", "8g", 0, 0.5, 0.0862]], "relaxed_in": "r²SCAN+U (U = 2.5 eV on Fe)", "starting_structure": "a guess, made by putting other elements into another crystal's structure, and relaxing or resizing it with learned potentials"}, "values": {"anisotropy_constant_MJ_per_m3": null}, "ground_state": {"method": "r²SCAN+U", "program": "dft", "energy_above_hull_meV_per_atom": 10, "magnetic_order": "ferromagnetic", "kind_of_order_is_decided_in_this_method": false}, "notes_on_the_results": {"notes": ["None of the figures below is given as a value, since it is an oxide or a halide that comes out as a metal, which is often false and then spoils the anisotropy.", "Spin–orbit coupling is added to the collinear state by second variation. In r²SCAN the spin moments within atomic spheres are Fe 3.53, O1 0.07, O2 0.17, O3 0.16 μB. This calculation leaves out the U, so its moments and gap differ from the ground state's. The net spin moment gives μ₀M = 0.62 T.", "The spins come out lying in the plane at right angles to c. Along c they cost 0.0244 meV per magnetic atom more, so K = −0.047 MJ/m³, to within about 0.008 from the k-points and their smearing.", "Orbital moments within atomic spheres, in second variation, with the spins along c and then along a, and positive where parallel to the atom's spin: Fe 0.018 and 0.013; O3 0.002 and 0.001 μB.", "The remaining notes are on the crystal's structure and ground state.", "The magnetic order is undecided, since the lowest states are too close to rank with confidence.", "The crystal comes out as a metal with its U, which suits insulators: a U favours moments, and an order of charges or orbitals that would open a gap can be missed."]}, "run_times": {"this_property": ["r²SCAN single point with force-theorem magnetic anisotropy, 2 runs (12 atoms, 288 k-points, spin-polarised): 25 s and 75 s (2,304-point k-mesh for the non-self-consistent bands) on 16 vCPUs (AMD EPYC).", "pymatgen, Ewald sums of magnetic dipoles: 1 s on 4 vCPUs (Intel Xeon).", "Together these used 27 vCPU-minutes."]}}